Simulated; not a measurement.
{"formula": "BeZnGe2As4", "space_group": "I-42m", "property": "surface energy and work function", "of": {"face": "(1 0 2)", "termination": "As, with BeZnGe2As2 at 0.12 Å beneath it as cut"}, "method": {"name": "r²SCAN on a slab", "program": "dft", "known_error": "In our r²SCAN tests, work functions were 0.2 eV too low on average and up to 0.7 (37 faces of 16 crystals), and five elements' mean surface energies within 21% of measurement; compounds' are untested."}, "notes": ["The surface stress is rough: in our test on one face of a metal, it went from 0.8 to 1.9 N/m with the mesh and the thickness.", "The cut breaks 4.6 Ge–As (2.45 Å), 2.3 Be–As (2.25 Å) and 2.3 Zn–As (2.42 Å) bonds per nm², for the two new faces together.", "The slab is bare and stoichiometric. A learned potential (PET-OMat) chose its cut and starting positions, from which r²SCAN relaxed it. A reconstruction may have been missed, and no other thickness was tried."], "caution": "Some of these results are doubtful; see the notes after them.", "values": {"surface_energy_J_per_m2": 0.79, "work_function_eV": null, "tensile_surface_stress_averaged_over_directions_N_per_m": 0.6, "outer_atoms_move_out_from_slab_middle_A": {"As": 0.11}}, "structure": {"cell": {"a": 5.536, "c": 10.987}, "sites": [["Be", "2a", 0, 0, 0], ["Zn", "2b", 0, 0, 0.5], ["Ge", "4d", 0, 0.5, 0.25], ["As", "8i", 0.2367, 0.2367, 0.1157]], "relaxed_in": "r²SCAN", "starting_structure": "a calculated one from the Alexandria database", "slab": {"atoms": 48, "thickness_A": 11.7, "surface_cell": {"a": 5.54, "b": 15.6, "gamma": 90.0}}}, "ground_state": {"method": "r²SCAN", "program": "dft", "energy_above_hull_meV_per_atom": 15, "magnetic_order": "none"}, "notes_on_the_results": {"notes": ["The crystal has next to no gap, but the slab has one of 0.68 eV, and its Fermi level is taken at the middle of that. So its levels are unreliable, and aren't given as values.", "The remaining notes are on the crystal's structure and ground state.", "In r²SCAN, a gap as narrow as this crystal's is often half the real one, or less."]}, "run_times": {"this_property": ["The learned potential PET-OMat, first guess at the structure, which DFT may not use (8 atoms): 7 s on 4 vCPUs (AMD EPYC).", "The learned potential PET-OMat, screening and relaxations of candidate slabs, 3 runs (at most 112 atoms): from 38 s (1 face) to 6.1 min (13 faces) on 16 vCPUs, summing to 8.4 min.", "r²SCAN relaxation in a fixed cell, 6 runs (cell with vacuum): from 44 s (48 atoms, 25 k-points, 6 steps) to 2.0 min (48 atoms, 21 k-points, 9 steps) on 16 vCPUs (AMD EPYC), summing to 8.1 min.", "r²SCAN single point, 7 runs: from 60 s (16 atoms, 700 k-points) to 2.5 min (48 atoms, 50 k-points, cell with vacuum) on 16 vCPUs (AMD EPYC), summing to 10 min.", "r²SCAN single point (8 atoms, 1,260 k-points): 2.2 min on 4 vCPUs (AMD EPYC).", "r²SCAN single point (8 atoms, 1,360 k-points): 4 s on one H100 GPU.", "r²SCAN single point (16 atoms, 588 k-points): 89 s on 4 vCPUs (AMD EPYC 9R45).", "r²SCAN single point with band energies, 5 runs (cell with vacuum): from 86 s (48 atoms, 49 k-points, bands at 16 k-points) to 2.8 min (48 atoms, 50 k-points, bands at 18 k-points) on 16 vCPUs (AMD EPYC), summing to 9.9 min.", "Together these used 10 vCPU-hours and 4 s of an H100.", "These runs were for 6 cuts of its faces together."]}}